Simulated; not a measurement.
{"formula": "C4H4FN3O", "space_group": "P2_1/c", "property": "effective masses", "method": {"name": "r²SCAN+rVV10 without spin–orbit coupling or phonons, as the bare bands' conductivity masses, averaged over each edge's carriers at 300 K", "program": "The DFT code and BoltzTraP2 26.3.1"}, "notes": ["A carrier's mass is the harmonic mean over directions.", "The distance to the next band is the least at one k-point, among the states within 0.1 eV of the edge.", "Coordinates of k are in the reciprocal axes of the conventional cell.", "The remaining notes are on the crystal's structure and ground state.", "In a crystal of molecules, the gap in r²SCAN+rVV10 was typically 35 to 45% narrower than by G₀W₀ in our tests."], "structure": {"cell": {"a": 3.968, "b": 9.448, "c": 12.929, "beta": 103.92}, "sites": [["C", "4e", 0.0228, 0.008, 0.1377], ["C", "4e", 0.0545, 0.2393, 0.6294], ["C", "4e", 0.1077, 0.6307, 0.4087], ["C", "4e", 0.4471, 0.1399, 0.2643], ["H", "4e", 0.0788, 0.0957, 0.888], ["H", "4e", 0.0616, 0.0261, 0.6071], ["H", "4e", 0.2261, 0.6243, 0.9935], ["H", "4e", 0.4255, 0.5804, 0.7512], ["O", "4e", 0.3024, 0.6377, 0.1559], ["N", "4e", 0.061, 0.6191, 0.9203], ["N", "4e", 0.299, 0.0137, 0.2225], ["N", "4e", 0.3213, 0.2377, 0.7152], ["F", "4e", 0.3871, 0.6356, 0.492]], "relaxed_in": "r²SCAN+rVV10", "starting_structure": "a measured one from the Crystallography Open Database"}, "values": {"electron_mass_mₑ": 3.8, "electron_masses_by_direction_mₑ": {"at 2° from a": 2.1, "along b": 4.1, "at 2° from the normal to the ab plane": 13}, "electron_density_of_states_mass_mₑ": 3.8, "effective_density_of_conduction_states_at_300_K_per_cm3": 1.9e+20, "conduction_bottom_at": "Γ", "distance_to_the_next_conduction_band_eV": 0.0, "hole_mass_mₑ": 3.2, "hole_masses_by_direction_mₑ": {"at 3° from a": 1.4, "at 3° from the normal to the ab plane": 7.4, "along b": 7.9}, "hole_density_of_states_mass_mₑ": 3.5, "effective_density_of_valence_states_at_300_K_per_cm3": 1.6e+20, "valence_top_at": "zone-boundary point k = (0.5, 0, 0)", "distance_to_the_next_valence_band_eV": 0.0}, "ground_state": {"method": "r²SCAN+rVV10", "program": "dft", "energy_above_hull_meV_per_atom": 187, "magnetic_order": "none"}, "notes_on_the_results": {"on_the_method": {"known_error": "We have no test on crystals of molecules or on bands as narrow as its electrons' and holes', whose masses depend strongly on the functional, and whose real carriers often hop as small polarons."}}, "run_times": {"this_property": ["r²SCAN+rVV10 single point with band energies, 5 runs (52 atoms, 20 k-points): from 11 s (bands at 44 k-points) to 44 s (bands at 320 k-points) on 16 vCPUs, summing to 2.1 min.", "BoltzTraP2, band interpolation and Boltzmann transport (52 atoms, 8 bands, 248 irreducible k-points): 4 s on 4 vCPUs (Intel Xeon).", "Together these used 35 vCPU-minutes."]}}